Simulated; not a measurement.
{"formula": "FeVSbO6", "space_group": "P4_2nm", "property": "piezoelectric response", "method": {"name": "r²SCAN+U (U = 2.5 eV on Fe and 1 eV on V), from the Berry phases and stresses of strained cells, the Born charges and the vibrations at Γ, at 0 K, with those charges from Berry phases, and with the electronic permittivity in HSE06, in its magnetic order", "program": "dft", "known_error": "In our tests of r²SCAN on three crystals like wurtzite, d₃₃ was 2 to 20% from the measured one, and a soft crystal's coefficients, or those whose electrons' and atoms' parts largely cancel, can be much further off; none of those tests was on a magnet."}, "notes": ["Perturbation theory here doesn't take r²SCAN with spin, so the electronic permittivity, on which k² and g rest in part, is HSE06's. In our tests HSE06's electronic permittivity was 5% below the measured one in MnO, and 7 to 25% below PBEsol+U's in four oxides.", "The coefficients are the independent ones of one domain, in Voigt's notation, with x along a and y in the plane of a and b. e is for a held strain, and d for a free crystal. Both change sign in the inverted crystal.", "The values leave out spin–orbit coupling.", "The remaining notes are on the crystal's structure and ground state.", "In our tests on oxides, the gap in r²SCAN with a U missed measured ones by 0.5 eV on average, and was about as often too wide as too narrow.", "r²SCAN+U can choose the wrong magnetic order, or give one to a crystal that really has none."], "caution": "Some of these results are doubtful; see the notes after them.", "structure": {"cell": {"a": 4.574, "c": 9.153}, "sites": [["Fe", "2a", 0, 0, 0], ["V", "2a", 0, 0, 0.3317], ["Sb", "2a", 0, 0, 0.6643], ["O", "4c", 0.1916, 0.1916, 0.4941], ["O", "4c", 0.1951, 0.1951, 0.1679], ["O", "4c", 0.2044, 0.2044, 0.8276]], "relaxed_in": "r²SCAN+U (U = 2.5 eV on Fe and 1 eV on V)", "starting_structure": "a calculated one from the Materials Project"}, "values": {"largest_longitudinal_e_C_per_m2": 0.35, "largest_longitudinal_d_pC_per_N": 0.7, "largest_shear_d_pC_per_N": 0.4, "size_of_hydrostatic_d_pC_per_N": 1.0, "largest_longitudinal_g_mV_m_per_N": 3.8, "largest_thickness_coupling_k2_percent": 0.2, "largest_shear_thickness_coupling_k2_percent": 0.0, "largest_clamped_film_e31f_C_per_m2": 0.08, "largest_harvesting_figure_GPa": 0.02, "e_C_per_m2": {"e15": 0.03, "e31": 0.19, "e33": 0.35}, "d_pC_per_N": {"d15": 0.2, "d31": 0.2, "d33": 0.7}, "elastic_constants_GPa": {"C11": 295, "C12": 187, "C13": 165, "C33": 433, "C44": 121, "C66": 214}}, "ground_state": {"method": "r²SCAN+U", "program": "dft", "energy_above_hull_meV_per_atom": 0, "magnetic_order": "antiferromagnetic"}, "notes_on_the_results": {"notes": ["The longitudinal e is largest in size along c, at +0.35 C/m². Of that, −0.03 comes from the electrons with the atoms held, and +0.38 from the atoms' shifts, to which the vibration at 393 cm⁻¹ (60% O and 34% V, by kinetic energy) gives +0.50.", "A plate's most nearly longitudinal thickness vibration has a coupling k² of up to 0.2%, with the plate's normal along c. Along it, the static permittivity with the cell held is 20.2, and the stiffness against stretching is 433 GPa. A shear thickness vibration's k² is under 0.1% in any cut.", "In a film that its substrate holds in the plane, the transverse coefficient e₃₁,f, which is the charge on its faces for a stretch in the plane, is up to 0.08 C/m² in size, with the film's normal along (x, y, z) = (0.72, 0.00, 0.69). With that normal, e₃₁,f is +0.08 C/m² for a stretch along (x, y, z) = (−0.69, 0.00, 0.72), against +0.05 for one across that. Of the +0.08, +0.06 comes from the electrons with the atoms held, and +0.02 from the atoms' shifts. The harvesting figure e₃₁,f²/ε is under 0.1 GPa.", "In size, the largest longitudinal d is 0.7 pC/N, along c. The largest voltage coefficient g of a plate with electrodes on its faces, which is d over the free crystal's permittivity, both along its normal, is 3.8 mV m/N, along c. The largest shear coefficient of any cut is 0.4 pC/N in size, with the field along any direction 44° from c, and the shear in a plane that contains the field. The hydrostatic coefficient, which is the polarisation that an equal pressure on all sides gives, is 1.0 pC/N in size. For a field along the polar axis, in whichever sense gives the larger result, the least of the three principal strain coefficients is 0.2 pC/N. That is no further from zero than its error of 0.8 pC/N, so its sign isn't settled.", "For comparison, the crystal was relaxed again and calculated wholly in PBEsol, with a U of 3.5 eV on Fe and 2.4 eV on V. Its volume there is 0.2% larger. Its gap on the k-mesh is then 1.58 eV. That gives a largest longitudinal e of 0.29 C/m² and d of 0.5 pC/N. That relaxation, and any run in PBEsol with phonons or Berry phases, count in this record's times, but not in its values."]}, "run_times": {"this_property": ["r²SCAN+U finite-difference Γ-point phonons with their ground state (36 atoms, 36 k-points, spin-polarised): 9.8 min on 16 vCPUs (Intel Xeon).", "r²SCAN+U single point with Berry-phase polarisation, 27 runs (36 atoms, 5×5×5 k-mesh, spin-polarised): 16 s to 3.5 min each on 16 vCPUs, summing to 38 min.", "HSE06 single point (36 atoms, 16 k-points, spin-polarised): 3.1 min on 16 vCPUs (AMD EPYC).", "HSE06 DFPT permittivity and Born charges with their ground state (36 atoms, 16 k-points, further k-points of its own for the field's response, spin-polarised): 5.2 min on 32 vCPUs (Intel Xeon).", "PBEsol+U single point, 2 runs (36 atoms, 32 k-points, spin-polarised): 22 to 23 s each on 4 vCPUs (AMD EPYC).", "PBEsol+U single point (36 atoms, 100 k-points, spin-polarised): 17 s on 16 vCPUs (AMD EPYC).", "PBEsol+U search for the lowest filling of the orbitals (36 atoms, 9 k-points, spin-polarised, light settings): 35 s on 4 vCPUs (AMD EPYC).", "PBEsol+U relaxation (36 atoms, 32 k-points, spin-polarised, 6 steps): 24 s on 16 vCPUs (AMD EPYC).", "PBEsol+U single point with band energies, 3 runs (36 atoms, 100 k-points, spin-polarised): from 31 s (bands at 14 k-points) to 40 s (bands at 39 k-points) on 16 vCPUs (AMD EPYC), summing to 1.8 min.", "PBEsol+U DFPT Γ-point phonons, permittivity and Born charges with their ground state (36 atoms, 36 k-points, further k-points of its own for the field's response, spin-polarised): 5.8 min on 16 vCPUs (Intel Xeon).", "PBEsol+U single point with Berry-phase polarisation, 5 runs (36 atoms, 5×5×5 k-mesh, spin-polarised): 19 to 75 s each on 16 vCPUs, summing to 3.2 min.", "Together these used 20 vCPU-hours."]}}